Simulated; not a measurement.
{"step": "HCO* → CH* + O*", "face": "Ir(111)", "about": "Part of a network of reactions for the thermal atomic layer deposition of Ir on itself. The slab was cut from the crystal at rev-vdW-DF2's lattice (a = 3.859 Å), and is 11.1 Å thick, with its lowest 67% of atoms held. In rev-vdW-DF2's tests of this slab with Cl, CO and an adatom, a finer k-mesh than the energies' moved an energy of adsorption by up to 0.02 eV (1.0%), a wider cell (where the site was the same) by 0.05 eV (2.3%), and more held layers by 0.06 eV (2.9%), where the percentages are of those energies' mean size.", "method": "Plane-wave PAW DFT in our DFT code. rev-vdW-DF2 made the structures and vibrations, from starts that learned potentials proposed, and r²SCAN+rVV10, optB88-vdW and RPBE are single points on those structures. optB88-vdW is close kin to rev-vdW-DF2, so their agreement shows little, and RPBE has no dispersion, so it binds large fragments too weakly. A star marks what is adsorbed. Each fragment is alone in its cell on a clean face, where a film that grows is crowded and rough. Energies are electronic, with no zero-point energy unless they say so. The slab is Ir96, with its lowest 64 atoms held, in a cell of 1.03 nm² by 27.5 Å, with a dipole correction. Its k-mesh is 2×2 shifted for structures and 3×3 shifted for energies, which are extrapolated from a Gaussian smearing of 0.2 eV. Each energy had a search for lower electronic states. rev-vdW-DF2's also tested for a magnet, and the other methods have spin only where it found one. Wavenumbers are with the slab held still, so by the reduced mass the stretch of a bond to one of its atoms is too low, by up to about half where that atom is much the lighter. Reactants and products are each at their lowest found, and apart, from runs that aren't among those timed here. Atoms count as bonded within 1.22 times the sum of their covalent radii plus 0.1 Å, and hollows of different stacking aren't told apart.", "search": "The learned potential PET-MAD began 18 scans and 40 guesses with the bonds half made, and refined the lowest, which it also tried at 24 other places. DFT tried 2 of the lowest paths, and a lower one may exist. Moves between sites and conformers are taken to be faster than the step. One calculator jumped between all these structures, which is the likely cause of any warning on its trajectory's energy.", "known_errors": ["Against 15 barriers of small molecules on Ru, Rh, Ir and NiAl, derived from measurements (three are those of functionals that match molecular beams, one of them RPBE), the mean absolute error was 0.41 eV (46% of the mean size) in rev-vdW-DF2, 0.50 (55%) in r²SCAN+rVV10, 0.35 (39%) in optB88-vdW and 0.16 (18%) in RPBE. On average rev-vdW-DF2 put the 7 from the gas 0.56 eV (77%) too low, the 5 splittings on the surface 0.29 eV (31%) too low and the 3 recombinations 0.28 eV (22%) too high. In rev-vdW-DF2, 29 differences between them of over 0.2 eV (0.87 on average) were 58% off, and 86% had the right sign. So rev-vdW-DF2 missed our pass mark (0.2 eV and 25%, with differences under 50% off and 85% right in sign). RPBE met it. Trends between faces are barely tested. No measured case had a halogen, a precursor or a large ligand, or was on Mo or a silicide.", "A random 162 steps were searched again on PET-MAD alone, about three times as hard and from another seed. In rev-vdW-DF2 its top was over 0.1 eV lower (about 14% of a typical barrier) in 24, and that much higher in 11. Only 10 of the lower ones were converged saddles that lead to the products, and those were at most 0.5 eV lower.", "As a test of the program alone, VASP made r²SCAN+rVV10 single points on the same structures for 1099 steps of smaller fragments without spin. Its barriers differed from our DFT code's by a mean 0.004 eV (0.6% of their mean size), and by at most 0.03."], "outcome": "The top is a saddle that was converged on DFT's forces, with a negative curvature along its mode. DFT relaxations from its two sides gave the structures before and after it. Those could stop at 0.05 eV/Å, so either may be a shelf and no true minimum.", "top_above_the_reactants_eV": {"rev-vdW-DF2": 1.42, "r²SCAN+rVV10": 1.48, "optB88-vdW": 1.48, "RPBE": 1.55, "range": "0.13 eV, 9% of their mean size (0.06 eV without RPBE)"}, "reaction_energy_eV": {"rev-vdW-DF2": -0.29, "r²SCAN+rVV10": -0.35, "optB88-vdW": -0.21, "RPBE": -0.12, "range": "0.23 eV, 95% of their mean size (0.14 eV without RPBE)", "signs": "agree"}, "rates": {"about": "By transition-state theory, at kT/h over the highest in free energy of the top and the two sides, with no tunnelling, diffusion or count of equivalent paths. Where two fragments meet, a constant is per site, and is to be multiplied by both coverages. The adsorbate's atoms vibrate harmonically on a rigid slab, with imaginary modes and those under 50 cm⁻¹ raised to that, which understates the entropy of what is loosely bound.", "°C": [200, 300, 400], "forward": {"rev-vdW-DF2_zero_point_change_to_the_top_eV": -0.07, "rev-vdW-DF2_prefactor_over_the_top_at_300_°C_per_s": "4.0e+12", "log10_rate_constant_per_s": {"rev-vdW-DF2": [-1.8, 0.7, 2.5], "r²SCAN+rVV10": [-2.5, 0.1, 2.0], "optB88-vdW": [-2.4, 0.2, 2.1], "RPBE": [-3.2, -0.4, 1.6], "range": [1.4, 1.1, 0.9], "range_without_RPBE": [0.7, 0.6, 0.5]}}, "backward": {"rev-vdW-DF2_zero_point_change_to_the_top_eV": -0.02, "rev-vdW-DF2_prefactor_over_the_top_at_300_°C_per_s": "1.1e+13", "log10_rate_constant_per_s": {"rev-vdW-DF2": [-4.9, -1.7, 0.5], "r²SCAN+rVV10": [-6.3, -2.9, -0.5], "optB88-vdW": [-4.7, -1.6, 0.6], "RPBE": [-4.5, -1.4, 0.8], "range": [1.8, 1.5, 1.3], "range_without_RPBE": [1.6, 1.3, 1.1]}}}, "in_rev-vdW-DF2": {"apart": {"HCO*": "C to 1 Ir; O to 1 Ir", "CH*": "C to 3 Ir", "O*": "O to 3 Ir"}, "along_the_path": {"before": {"eV_against_the_top_on_the_structures_mesh": -1.28, "parting_C1–O3_Å": 1.32, "bonded": "C to 2 Ir; O to 1 Ir"}, "top": {"eV_against_the_top_on_the_structures_mesh": 0.0, "parting_C1–O3_Å": 1.88, "bonded": "C to 2 Ir; O to 2 Ir"}, "after": {"eV_against_the_top_on_the_structures_mesh": -1.54, "parting_C1–O3_Å": 2.9, "bonded": "C to 3 Ir; O to 3 Ir"}}, "at_the_top": {"bonds_to_the_slab_Å": {"C1–Ir(s)": [1.94, 2.02], "O3–Ir(s)": [2.01, 2.1]}, "own_bonds_Å": {"C1–H2": 1.09}, "bader_charge_e": -0.77, "bader_charges_e": {"C1": -0.2, "H2": 0.13, "O3": -0.7}, "work_function_eV": {"clean": 5.75, "with_it": 5.56}, "d_band_centre_of_the_bonded_atoms_when_clean_eV": -2.13, "largest_move_of_a_slab_atom_Å": 0.17, "wavenumbers_cm-1": "525i 207 296 462 504 656 755 891 3067", "structure_Å": "C1 0.00 0.00 1.46; H2 -0.04 -0.27 2.52; O3 -0.87 1.66 1.61; Ir(s) 1.33 0.28 0.08; Ir(s) -1.51 0.28 0.16; Ir(s) -0.11 2.70 0.08"}}, "run_times": ["a search for a fragment's poses with the learned potential PET-MAD (99 atoms): 181 s on 16 vCPUs (AMD EPYC).", "a search for a step's saddles with the learned potential PET-MAD (99 atoms): 743 s on 16 vCPUs (AMD EPYC).", "rev-vdW-DF2 search for a saddle and its ends in our DFT code, with the learned potential PET-MAD choosing the steps (99 atoms): 876 s on 16 vCPUs (AMD EPYC).", "rev-vdW-DF2 relaxation of a slab in our DFT code (96 atoms): 58 s on 16 vCPUs (AMD EPYC).", "rev-vdW-DF2 single point on a slab in our DFT code, with a search for lower electronic states, 3 runs (96 to 99 atoms): 30 to 457 s each on 16 vCPUs (AMD EPYC).", "r²SCAN+rVV10 single point on a slab in our DFT code, with a search for lower electronic states, 2 runs (96 to 99 atoms): 206 to 293 s each on 16 vCPUs (AMD EPYC).", "optB88-vdW single point on a slab in our DFT code, with a search for lower electronic states, 2 runs (96 to 99 atoms): 52 to 91 s each on 16 vCPUs (AMD EPYC).", "RPBE single point on a slab in our DFT code, with a search for lower electronic states, 2 runs (96 to 99 atoms): 39 to 40 s each on 16 vCPUs (AMD EPYC).", "rev-vdW-DF2 force constants of an adsorbate by finite differences in our DFT code (99 atoms): 324 s on 16 vCPUs (AMD EPYC)."]}